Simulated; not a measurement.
{"formula": "BaSrBiSbO6", "space_group": "R3", "property": "Mössbauer parameters", "of": {"nucleus": "121Sb"}, "method": {"name": "r²SCAN", "program": "dft", "known_error": "In our tests its isomer shifts missed 16 measured ones by 0.5 mm/s on average, and its quadrupole couplings missed 83 measured ones of various elements, three of them Sb's, by 10% in the median."}, "notes": ["The parameters are for atoms at rest. Velocities are for the γ ray of 37.13 keV. The coupling is eQVzz, for the ground level's tabulated quadrupole moment Q of −543 mb (Stone, IAEA, INDC(NDS)-0833, 2021).", "The isomer shift is against InSb, from the density at the nucleus by a straight line that is fitted to the measured shifts of 16 sites. In our tests that line put InSb itself at +0.47 mm/s, and not at zero. How well it ranks similar crystals hasn't been tested.", "Spin–orbit coupling is left out, which can move the gradients at and beside Bi and Sb. In our tests it moved some heavy elements' by next to nothing, and Bi's in Bi₂Se₃ by over half.", "The remaining notes are on the crystal's structure and ground state.", "With spin–orbit coupling a gap in r²SCAN is usually too narrow, so it needn't be nearer the real one than the gap without."], "structure": {"cell": {"a": 6.05, "c": 14.47}, "sites": [["Ba", "3a", 0, 0, 0], ["Sr", "3a", 0, 0, 0.4884], ["Bi", "3a", 0, 0, 0.7485], ["Sb", "3a", 0, 0, 0.2491], ["O", "9b", 0.0333, 0.5758, 0.9984], ["O", "9b", 0.1036, 0.3654, 0.8382]], "relaxed_in": "r²SCAN", "starting_structure": "a calculated one from the Materials Project"}, "values": {"sites": {"Sb": {"isomer_shift_mm_per_s": 7.54, "quadrupole_coupling_mm_per_s": 0.16, "Vzz_1e21_V_per_m2": -0.36, "asymmetry": 0, "Vzz_axis": "along c"}}}, "ground_state": {"method": "r²SCAN", "program": "dft", "energy_above_hull_meV_per_atom": 21, "magnetic_order": "none"}, "notes_on_the_results": {"notes": ["By Löwdin's projections, Sb's valence shell holds 0.97 s and 1.80 p electrons, of which the p orbital along the axis of Vzz holds 0.60 electrons, and the two across it 0.60 each on average. These counts move charge from anions to cations, so they compare only between sites with like neighbours, and to about 0.03 electron. In our tests an imbalance of under 0.2 electron followed the gradient poorly. In a few test crystals an s electron was worth about −19 mm/s of shift, and a p electron +1.", "The remaining notes are on the crystal's structure and ground state.", "Without spin–orbit coupling, a wide gap in r²SCAN of an oxide of Bi is typically within about 10% of the measured edge of absorption."]}, "run_times": {"this_property": ["r²SCAN single point with electric field gradients (10 atoms, 7×7×7 k-mesh): 18 s on 4 vCPUs (AMD EPYC).", "r²SCAN single point (10 atoms, 7×7×7 k-mesh): 24 s on 4 vCPUs (AMD EPYC).", "Together these used 2.8 vCPU-minutes."]}}